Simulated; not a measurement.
{"material": "amorphous Sn₆₇Al₃₃ oxide", "family": "amorphous oxide semiconductors", "design": {"base": "Sn", "second": "Al", "second_percent": 33, "third": null, "third_percent": 0, "fourth": null, "fourth_percent": 0}, "nominal_atomic_percent": {"Al": 11.64, "O": 64.73, "Sn": 23.63}, "method": "One cell of this glass, which learned potentials quenched from the melt and DFT then relaxed. One cell's values scatter about the glass's. Springs kept the hot anions from pairing. So fast a quench leaves more disorder than a real glass has, and the composition may really crystallise or unmix. VASP then calculated the cells in r²SCAN+rVV10 at one k-point, without spin. A cell counts as relaxed if no force is over 0.15 eV/Å. A learned potential proposes how the ions follow a strain or a field, and directions in which it slides are pinned. That can leave one cell's modulus a fifth too high. The moduli are Voigt's averages, an upper bound. Neighbours are counted within 1.32 times the cation's usual distance to its three nearest anions, and their means are over the cations. The mean bond length averages each kind of bond's median. The formation energy is from the elements' crystals and molecules, whose runs had their own cutoff and k-meshes, with no correction. The electrons' responses are plain r²SCAN's. The spectrum is of independent electrons on a finer mesh, with the empty bands raised by HSE06's shift. Tauc's line is fitted where α is 30,000 to 200,000 per cm, and no gap is given where it ends well below the cells' lowest transitions. The index is at 633 nm, from ε∞ in a finite field, with that spectrum's dispersion.", "check_against_measurements": {"summary": "Against measurements on dense films and bulk glasses of oxides and oxynitrides, this method's mean error, and its root-mean-square error in a change, were: density 1% low and 5% (45 cases); Young's modulus 18% low and 21% (29 cases); index 1% high and 3% (34 cases); dielectric constant κ 3% low and 37% (76 cases); Tauc gap 13% low and 23% (31 cases, and 1 with no value). Over amorphous materials of all sorts, they were 1% high and 2% for 50 bond lengths, and 1% high and 13% for 53 coordination numbers. No formation energy or thermal conductivity was compared.", "properties": {"density": {"bar": "met", "least_change_taken_as_resolved": "12%"}, "Young's modulus": {"bar": "missed, with an error in a change of 21% (23% among films), against a bar of 11% and 64% for predicting no change", "least_change_taken_as_resolved": "26%"}, "refractive index": {"bar": "missed, with an error in a change of 4.1% among films, against a bar of 3.5% and 19% for predicting no change", "least_change_taken_as_resolved": "7%"}, "dielectric constant κ": {"bar": "missed, with an error in a change of 37% (45% among films), against a bar of 15% and 90% for predicting no change", "least_change_taken_as_resolved": "57%"}, "mean bond length": {"bar": "missed, with an error in a change of 2.7% among films, against a bar of 2% and 22% for predicting no change", "least_change_taken_as_resolved": "4%"}, "mean coordination number": {"bar": "missed, with an error in a change of 13% (15% among films), against a bar of 10% and 69% for predicting no change", "least_change_taken_as_resolved": "17%"}}}, "atoms_in_the_cell": {"Al": 12, "O": 66, "Sn": 24}, "density_g_per_cm3": 5.767, "youngs_modulus_gpa": 136.883, "mean_coordination": 5.417, "mean_bond_length_angstrom": 1.987, "formation_energy_ev_per_atom": -2.168, "static_dielectric_constant": 12.772, "refractive_index": 1.975, "tauc_gap_ev": 2.657, "bulk_modulus_gpa": 122.14, "shear_modulus_gpa": 52.118, "electronic_dielectric_constant": 3.749, "hse06_gap_between_levels_at_gamma_ev": 2.574, "failures": [], "structure_from_the_learned_potential": {"cubic_cell_side_angstrom": 10.706, "positions_angstrom": {"Al": [[8.741, 3.184, 0.509], [7.117, 9.129, 7.38], [2.478, 8.767, 4.03], [5.916, 6.181, 0.709], [6.673, 4.52, 9.318], [4.715, 10.146, 4.977], [3.449, 0.876, 0.83], [1.663, 1.067, 3.779], [4.324, 1.969, 3.23], [8.368, 9.846, 3.523], [3.899, 3.112, 5.578], [10.696, 9.623, 5.595]], "O": [[7.64, 0.092, 7.47], [0.498, 9.36, 7.273], [1.94, 10.158, 3.012], [3.052, 1.824, 4.62], [8.296, 0.8, 4.373], [0.307, 1.873, 2.934], [6.123, 8.694, 8.836], [9.304, 4.81, 10.504], [10.081, 2.991, 5.34], [4.844, 3.53, 3.867], [9.763, 10.03, 2.514], [2.37, 3.452, 6.577], [1.751, 0.422, 0.479], [5.19, 6.341, 2.462], [7.636, 8.122, 3.459], [6.28, 7.988, 0.791], [9.735, 3.834, 2.029], [7.889, 10.267, 10.514], [0.757, 5.575, 0.979], [4.366, 6.774, 7.795], [9.854, 6.622, 3.364], [9.518, 1.709, 10.547], [1.889, 6.496, 6.095], [7.482, 5.5, 1.826], [1.543, 8.173, 0.695], [1.043, 3.101, 10.597], [6.82, 10.131, 2.528], [9.053, 9.157, 5.194], [2.387, 7.125, 3.251], [7.212, 7.575, 6.571], [6.87, 6.228, 9.868], [3.549, 2.046, 10.131], [4.372, 10.05, 0.42], [7.786, 2.198, 1.753], [7.284, 4.962, 7.59], [9.382, 7.64, 0.368], [3.112, 9.687, 5.594], [5.392, 0.904, 4.272], [2.726, 1.987, 2.228], [10.472, 3.864, 7.826], [0.756, 0.564, 5.369], [2.432, 4.866, 9.159], [5.621, 4.441, 0.382], [7.79, 2.465, 6.993], [10.605, 9.951, 10.125], [4.09, 6.881, 0.05], [3.01, 4.585, 1.387], [0.393, 6.505, 8.626], [5.03, 3.787, 8.705], [4.207, 10.446, 8.228], [1.925, 1.192, 8.059], [10.118, 1.248, 8.066], [6.239, 1.184, 9.662], [7.719, 3.178, 9.713], [7.75, 3.644, 4.365], [9.662, 5.861, 5.826], [6.11, 9.83, 5.937], [1.358, 4.492, 3.716], [8.756, 8.511, 8.428], [4.446, 4.767, 6.103], [2.419, 8.62, 8.863], [6.69, 5.981, 4.843], [0.861, 8.393, 4.71], [5.004, 1.971, 6.572], [4.981, 1.485, 1.649], [4.333, 8.981, 3.683]], "Sn": [[0.367, 4.799, 9.581], [4.72, 1.679, 8.525], [9.127, 2.439, 3.48], [6.638, 0.634, 0.951], [2.537, 6.596, 1.348], [0.022, 8.338, 9.012], [0.842, 6.248, 4.465], [8.814, 4.12, 6.486], [2.905, 5.402, 7.283], [5.85, 8.313, 2.66], [6.852, 1.117, 5.803], [0.588, 1.206, 9.757], [3.835, 4.021, 10.37], [2.417, 10.0, 7.43], [5.884, 6.08, 6.717], [8.44, 7.18, 4.983], [4.281, 8.683, 9.659], [7.71, 8.235, 10.106], [0.673, 2.253, 6.713], [0.588, 9.716, 1.407], [6.327, 4.752, 3.331], [8.216, 1.324, 8.92], [1.227, 3.54, 1.978], [9.452, 5.969, 1.494]]}}, "structure_relaxed_by_dft": {"cubic_cell_side_angstrom": 10.678, "positions_angstrom": {"Al": [[8.728, 3.177, 0.505], [7.122, 9.104, 7.352], [2.468, 8.734, 4.032], [5.902, 6.16, 0.698], [6.664, 4.496, 9.289], [4.699, 10.103, 4.973], [3.446, 0.858, 0.835], [1.652, 1.058, 3.767], [4.301, 1.96, 3.227], [8.337, 9.821, 3.51], [3.879, 3.132, 5.562], [10.647, 9.608, 5.574]], "O": [[7.66, 0.086, 7.429], [0.483, 9.344, 7.248], [1.939, 10.123, 3.013], [3.023, 1.827, 4.628], [8.261, 0.797, 4.356], [0.299, 1.863, 2.92], [6.121, 8.684, 8.805], [9.278, 4.801, 10.469], [10.046, 2.983, 5.321], [4.803, 3.529, 3.866], [9.739, 10.007, 2.51], [2.361, 3.463, 6.576], [1.756, 0.409, 0.48], [5.151, 6.335, 2.44], [7.592, 8.107, 3.44], [6.267, 7.963, 0.767], [9.704, 3.834, 2.028], [7.882, 10.25, 10.464], [0.77, 5.562, 0.977], [4.348, 6.801, 7.79], [9.822, 6.613, 3.351], [9.514, 1.705, 10.532], [1.894, 6.505, 6.085], [7.454, 5.511, 1.826], [1.576, 8.142, 0.724], [1.054, 3.093, 10.573], [6.804, 10.117, 2.501], [9.008, 9.134, 5.176], [2.386, 7.088, 3.272], [7.203, 7.55, 6.551], [6.853, 6.204, 9.827], [3.536, 2.035, 10.113], [4.359, 9.993, 0.429], [7.762, 2.206, 1.744], [7.26, 4.943, 7.566], [9.379, 7.624, 0.359], [3.1, 9.641, 5.588], [5.363, 0.895, 4.263], [2.715, 1.96, 2.233], [10.449, 3.86, 7.803], [0.74, 0.566, 5.349], [2.435, 4.86, 9.159], [5.621, 4.411, 0.398], [7.767, 2.46, 6.978], [10.589, 9.92, 10.09], [4.085, 6.832, 0.039], [3.018, 4.55, 1.417], [0.418, 6.479, 8.586], [5.008, 3.79, 8.685], [4.192, 10.41, 8.193], [1.944, 1.197, 8.041], [10.108, 1.251, 8.044], [6.206, 1.169, 9.609], [7.703, 3.153, 9.687], [7.707, 3.631, 4.351], [9.638, 5.844, 5.803], [6.093, 9.799, 5.931], [1.345, 4.477, 3.721], [8.747, 8.469, 8.386], [4.426, 4.79, 6.09], [2.393, 8.59, 8.847], [6.656, 5.967, 4.824], [0.84, 8.372, 4.697], [4.994, 1.993, 6.548], [4.97, 1.489, 1.64], [4.316, 8.939, 3.683]], "Sn": [[0.372, 4.785, 9.559], [4.681, 1.675, 8.488], [9.094, 2.434, 3.469], [6.629, 0.652, 0.931], [2.561, 6.56, 1.377], [0.033, 8.309, 8.976], [0.827, 6.232, 4.471], [8.79, 4.111, 6.472], [2.889, 5.413, 7.289], [5.818, 8.314, 2.621], [6.831, 1.118, 5.789], [0.603, 1.205, 9.736], [3.83, 4.004, 10.361], [2.398, 9.971, 7.412], [5.864, 6.081, 6.712], [8.407, 7.156, 4.951], [4.275, 8.633, 9.613], [7.702, 8.213, 10.068], [0.677, 2.255, 6.689], [0.593, 9.68, 1.401], [6.286, 4.744, 3.314], [8.203, 1.302, 8.9], [1.226, 3.524, 1.98], [9.432, 5.953, 1.49]]}}, "run_times": ["melt and quench on the learned potential PET-MAD-S 1.6 (with VASP's single points, to correct its pressure), 6 runs (102 atoms): 2,286 to 4,999 s each on 16 vCPUs (AMD EPYC, Intel Xeon).", "r²SCAN+rVV10 relaxation in VASP, 6 runs (102 atoms): 350 to 954 s each on 16 vCPUs (AMD EPYC).", "r²SCAN response to a field in VASP, 4 runs (102 atoms): 1,038 to 2,095 s each on 16 vCPUs (AMD EPYC, Intel Xeon).", "r²SCAN+rVV10 force constants in VASP, 4 runs (102 atoms): 686 to 1,490 s each on 16 vCPUs (AMD EPYC, Intel Xeon).", "r²SCAN+rVV10 elastic constants in VASP, 6 runs (102 atoms): 800 to 1,755 s each on 16 vCPUs (AMD EPYC, Intel Xeon).", "HSE06 levels in VASP, 4 runs (102 atoms): 203 to 371 s each on 16 vCPUs (AMD EPYC).", "r²SCAN optical spectrum in VASP, 4 runs (102 atoms): 983 to 1,701 s each on 16 vCPUs (AMD EPYC, Intel Xeon)."]}